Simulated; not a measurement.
{"fragment": "H", "formula": "H", "covered_by": "H*, 6 in the cell, or 5.3 a nm²", "face": "Mo(110)", "about": "Part of a network of reactions for the thermal atomic layer deposition of Mo on itself. The slab was cut from the crystal at rev-vdW-DF2's lattice (a = 3.149 Å), and is 6.7 Å thick, with its lowest 50% of atoms held. In rev-vdW-DF2's tests of this slab with Cl, CO and an adatom, a finer k-mesh than the energies' moved an energy of adsorption by up to 0.03 eV (1.5%), a wider cell (where the site was the same) by 0.02 eV (0.8%), and more held layers by 0.02 eV (0.9%), where the percentages are of those energies' mean size. ", "method": "Plane-wave PAW DFT in our DFT code. rev-vdW-DF2 made the structures and vibrations, from starts that learned potentials proposed, and r²SCAN+rVV10, optB88-vdW and RPBE are single points on those structures. optB88-vdW is close kin to rev-vdW-DF2, so their agreement shows little. RPBE has no dispersion, so it binds large fragments too weakly, to the slab and to each other. A star marks what is adsorbed. Energies are electronic, with no zero-point energy unless they say so. PET-MAD ran with D3 dispersion. The slab is Mo64, with its lowest 32 atoms held, in a cell of 1.12 nm² by 20 Å, with a dipole correction. Its k-mesh is 2×2 shifted for structures and 3×3 for energies, which are extrapolated from a Gaussian smearing of 0.2 eV. Each energy had a search for lower electronic states. rev-vdW-DF2's also tested for a magnet, and the other methods have spin only where it found one. In a bond or a structure the slab's atoms are marked (s) and the layer's (l), and z is from the slab's highest atom under the layer alone. Atoms count as bonded within 1.22 times the sum of their covalent radii plus 0.1 Å, and hollows of different stacking aren't told apart. Wavenumbers are with the slab held still, so by the reduced mass the stretch of a bond to one of its atoms is too low, by up to about half where that atom is much the lighter. The layer is held still too, so the stretch of a heavy atom's bond to one of its light atoms can be several times too low. The layer's copies are spectators, and whatever the equation names is added to them. Every structure has that same count, which stay whole on the slab but are arranged anew, and its energy is taken against the layer alone, as its own search arranged it, which needn't be the lowest way. What is added can squeeze the spectators into the rest of a small cell, which can cost more than on a wide face at this coverage. Only a metal atom that is added, bare or in a complex, may bond to spectators, and not if one of its ligands is their like. Any other bond to one counts as another species, and so as another step. Whether such a layer would form, or last at a process's temperature, isn't tested here.", "the_layer_alone_in_rev-vdW-DF2": {"copies_by_their_bonds": {"H to 3 Mo": 6}}, "known_errors": ["Against 9 binding energies of H, O and small molecules on Ru, Rh and Ir, derived from measurements, the mean absolute error was 0.33 eV (29% of the mean size) in rev-vdW-DF2, 0.49 (43%) in r²SCAN+rVV10, 0.33 (29%) in optB88-vdW and 0.29 (25%) in RPBE. In rev-vdW-DF2, all of them were too strong. RPBE's error is mostly that of NH₃ and two alkanes, which it binds too weakly or not at all. In rev-vdW-DF2, 7 differences between them of over 0.2 eV (0.61 on average) were 25% off, and 100% had the right sign. So rev-vdW-DF2 missed our pass mark (0.2 eV and 25%, with differences under 50% off and 85% right in sign). Trends between faces are barely tested. No measured case had a halogen, a precursor or a large ligand, or was on Mo or a compound.", "That check is of clean faces. Among spectators only two values were checked, water's binding among O on Ru and CO's barrier to burning among O on Rh (with 0.44 of a layer, against the measured 0.5), and the mean absolute error was 0.18 eV (20% of the mean size) in rev-vdW-DF2, 0.33 (37%) in r²SCAN+rVV10, 0.18 (21%) in optB88-vdW and 0.27 (30%) in RPBE. These are too few for a pass.", "A lower arrangement may exist. A fragment that is no step's reactant has seldom had such a start.", "Of 161 random states and tops on covered faces, a search twice as long from another seed found one lower by over 0.1 eV for 29 (18%), by 1.12 eV at most, and only a higher one for 25. It found one for 1 of the 2 that had none.", "In 14 random cases with no spin in the narrower cells, VASP's r²SCAN+rVV10 gave the saddles' heights over their two ends within 0.008 eV of this program's on average (1.0% of their mean size), and 0.04 eV at worst."], "search": "The learned potential PET-MAD relaxed 56 starts, and then 32 changes to the lowest. Another learned potential relaxed the lowest again. DFT relaxed 4 of the proposed structures.", "reaction": "0.5 H2(g) → H*", "its_energy_eV": {"covered": {"rev-vdW-DF2": -0.87, "r²SCAN+rVV10": -1.0, "optB88-vdW": -0.84, "RPBE": -0.76, "range": "0.24 eV, 28% of their mean size (0.16 eV without RPBE)", "signs": "agree"}, "clean": {"rev-vdW-DF2": -0.7, "r²SCAN+rVV10": -0.81, "optB88-vdW": -0.67, "RPBE": -0.58}}, "rise_from_the_clean_face_eV": {"rev-vdW-DF2": -0.17, "r²SCAN+rVV10": -0.18, "optB88-vdW": -0.17, "RPBE": -0.18, "range": "0.01 eV, 6% of their mean size (0.01 eV without RPBE)", "signs": "agree"}, "in_rev-vdW-DF2": {"bonded": "H to 3 Mo", "bonded_on_the_clean_face": "H to 3 Mo", "bonds_to_the_slab_Å": {"H1–Mo(s)": [1.95, 2.02, 2.02]}, "bader_charge_e": -0.46, "work_function_eV": {"the_layer_alone": 4.86, "with_it": 4.8}, "wavenumbers_cm-1": "809 873 1112", "to_the_nearest_spectators_Å": ["H1–H(l) 3.14", "H1–H(l) 4.44", "H1–H(l) 4.46"], "structure_Å": "H1 0.00 0.00 1.06; Mo(s) -1.45 -0.91 -0.02; Mo(s) 0.37 1.68 0.01; Mo(s) 1.31 -0.94 -0.03; H(l) 1.85 2.54 1.10; H(l) -3.63 2.56 1.06; H(l) 3.64 -2.59 1.06"}, "run_times": ["a search for a fragment's layers with the learned potential PET-MAD (90 atoms): 822 s on 16 vCPUs (AMD EPYC).", "anneals by molecular dynamics, and relaxations with a learned potential, and not DFT (70 atoms): 67 s on one shared H100.", "relaxations with a learned potential, and not DFT, 2 runs (70 to 71 atoms): 1 s each on one shared H100.", "rev-vdW-DF2 relaxation of a slab in our DFT code, 8 runs (70 to 71 atoms): 28 to 42 s each on 16 vCPUs (AMD EPYC).", "rev-vdW-DF2 single point on a slab in our DFT code, with a search for lower electronic states, 4 runs (70 to 71 atoms): 16 to 339 s each on 16 vCPUs (AMD EPYC).", "a search for a fragment's poses with the learned potential PET-MAD (65 atoms): 28 s on 16 vCPUs (AMD EPYC).", "a search for a fragment's poses among spectators with the learned potential PET-MAD (71 atoms): 64 s on 16 vCPUs (AMD EPYC).", "r²SCAN+rVV10 single point on a slab in our DFT code, with a search for lower electronic states, 2 runs (70 to 71 atoms): 98 to 149 s each on 16 vCPUs (AMD EPYC).", "optB88-vdW single point on a slab in our DFT code, with a search for lower electronic states, 2 runs (70 to 71 atoms): 34 to 37 s each on 16 vCPUs (AMD EPYC).", "RPBE single point on a slab in our DFT code, with a search for lower electronic states, 2 runs (70 to 71 atoms): 24 to 29 s each on 16 vCPUs (AMD EPYC).", "rev-vdW-DF2 force constants of an adsorbate by finite differences in our DFT code (71 atoms): 62 s on 16 vCPUs (AMD EPYC)."]}